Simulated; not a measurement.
{"material": "Pm-3m HfIr₃(100) on C2/m Ni₃Sn₄(001)", "family": "joints between two conductors", "design": {"substrate": "Ni3Sn4", "film": "HfIr3", "fit": 1}, "method": "One abrupt interface between two stoichiometric slabs in vacuum, at 0 K, with the film strained to the substrate. Indices are on the axes of each space group's standard setting. Each crystal was relaxed beforehand in r²SCAN+rVV10 in VASP. The learned potential PET-MAD ranked its faces and endings, and with D3 chose the arrangement, and but for magnetic metals and some other magnets set the film's thinning and inner displacements and each slab's far face, which DFT holds as they are. r²SCAN+rVV10 in our DFT code (PAW, 480 eV, dipole correction) relaxed up to 6 Å on each side of the interface, and the same atoms of each slab alone, for up to three pairs of endings. The values are those of the pair with the highest work of separation less the cost of its two cuts, which is the potential's less what the bare slabs gain in DFT.", "check_against_measurements": {"summary": "The works were compared with published values for 30 pairs. The 6 pairs of solid elements, whose values rest on estimated surface energies, were 0.27 J/m² off (root mean square), but the 24 of a metal on a carbide, nitride or boride, mostly measured as liquid drops and then raised by 28% (the median by which the solid metals' calculated surface energies exceed their liquids' measured surface tensions), were 1.3 J/m² too high on average, and their differences hardly beat predicting none (1.15 against 1.26 J/m²). The work functions of 41 faces, nearly all of elements, were 0.31 eV off, and 0.11 eV too low on average. Works between other compounds, and the distance, are unchecked. About a fifth of the library was added after this comparison: most of its magnets, ordered alloys and semimetals, every crystal of over 24 atoms, and those with Pr, Nd or a noble gas.", "properties": {"work of separation": {"bar": "missed, with an error in a change of 1.18 J/m², against a bar of 0.45 and 1.44 for predicting no change", "least_change_taken_as_resolved": "1.45 J/m²"}, "contact potential": {"bar": "missed, with an error in a change of 0.41 eV, against a bar of 0.30 and 0.82 for predicting no change", "least_change_taken_as_resolved": "0.45 eV"}}}, "warnings": ["Nothing tests how far the two crystals would react in time, or whether this interface could be grown. Other faces, endings or oxygen contents can give very different values."], "substrate": {"formula": "Ni3Sn4", "space_group": "C2/m", "lattice_lengths_A": [12.135, 4.041, 5.201], "face": "(001)", "cells_in_the_ending": 1, "outer_planes_before_relaxing": "NiSn, Sn at 0.7 Å, Ni at 1.7 Å, Sn at 2.6 Å", "on_the_relaxed_bare_face": "each element's outermost atom lies at a depth of 0.0 Å for Sn and 0.1 Å for Ni", "bare_work_function_eV": 4.42}, "film": {"formula": "HfIr3", "space_group": "Pm-3m", "lattice_lengths_A": [3.926, 3.926, 3.926], "face": "(100)", "cells_in_the_ending": 1, "outer_planes_before_relaxing": "Ir₂, HfIr at 2.0 Å", "on_the_relaxed_bare_face": "each element's outermost atom lies at a depth of 0.0 Å for Ir and 1.8 Å for Hf", "note": "The lattice lengths are the unstrained crystal's, and the bare levels the strained film's.", "bare_work_function_eV": 5.16}, "fit": "3 cells of HfIr₃(100) on 2 of Ni₃Sn₄(001), with [010] along [010], in 49.0 Å² and 78 atoms; the film is strained by +3.0% and +2.9% in the plane and −2.3% along its normal", "values": {"work_of_separation_J_per_m2": 4.67, "shortest_distance_across_A": 2.61, "contact_potential_eV": 0.74}, "standard_errors": {}, "definitions": {"work_of_separation_J_per_m2": "The energy to part the interface into two relaxed slabs, with the film still strained.", "shortest_distance_across_A": "The shortest distance between an atom of the substrate and one of the film.", "contact_potential_eV": "The film's work function less the substrate's, on the bare faces that join."}, "search": ["the learned potential PET-MAD, with D3's dispersion, relaxed 32 placings of 2 pairs of endings, and has a work of separation of 4.68 J/m² for this one", "Ni₃Sn₄ ends, before relaxing and in one cell of its face, in NiSn, Sn at 0.7 Å, Ni at 1.7 Å, Sn at 2.6 Å", "HfIr₃ ends, before relaxing and in one cell of its face, in Ir₂, HfIr at 2.0 Å"], "other_endings": ["in the same DFT with HfIr₃ ending in HfIr, Ir₂ at 2.0 Å, which ranks 0.42 J/m² behind: contact potential +0.37 eV and work of separation 4.21 J/m², with a bare work function of 4.78 eV for HfIr₃ and Ir–Ni nearest across (its joined cell's furthest atom, of Sn, moved 0.27 Å)"], "bonding": "shortest distance across 2.61 Å (Ir–Ni, the film's atom first); contacts within 1.17 times their covalent radii and 0.7 Å of both atoms' shortest: Ir–Ni 16.3 per nm² at 2.61–2.71 Å, Ir–Sn 32.6 per nm² at 2.63–3.11 Å", "structure": {"cell_A": [[4.041, 0.0, 0.0], [0.0, 12.135, 0.0], [0.0, 0.0, 38.4]], "symbols": "Ni Sn Sn Ni Sn Sn Ni Ni Sn Sn Ni Sn Sn Ni Ni Sn Sn Ni Sn Sn Ni Ni Sn Sn Ni Sn Sn Ni Ni Sn Sn Ni Sn Sn Ni Ni Sn Sn Ni Sn Sn Ni Hf Ir Ir Ir Hf Ir Ir Ir Hf Ir Ir Ir Hf Ir Ir Ir Hf Ir Ir Ir Hf Ir Ir Ir Hf Ir Ir Ir Hf Ir Ir Ir Hf Ir Ir Ir", "substrate_atoms": 42, "positions_from_the_learned_potential_A": [[4.04, 0.56, 7.14], [2.02, 2.15, 7.05], [4.04, 5.04, 7.51], [4.04, 2.74, 8.56], [0.0, 0.36, 9.59], [2.02, 3.19, 10.11], [0.0, 4.87, 10.28], [2.02, 5.28, 11.91], [2.02, 0.92, 12.03], [0.0, 3.71, 12.66], [0.0, 1.36, 13.6], [2.02, 5.09, 14.54], [2.02, 1.81, 15.17], [0.0, 3.52, 15.29], [2.02, 3.89, 16.99], [0.0, 5.57, 16.98], [0.0, 2.35, 17.62], [0.0, 12.11, 18.51], [2.02, 3.79, 19.73], [2.02, 0.26, 20.01], [0.0, 2.09, 20.09], [2.02, 6.63, 7.14], [4.04, 8.22, 7.05], [2.02, 11.11, 7.51], [2.02, 8.8, 8.56], [2.02, 6.43, 9.59], [4.04, 9.26, 10.11], [2.02, 10.94, 10.28], [4.04, 11.34, 11.91], [0.0, 6.98, 12.03], [2.02, 9.78, 12.66], [2.02, 7.43, 13.6], [0.0, 11.15, 14.54], [4.04, 7.88, 15.17], [2.02, 9.58, 15.29], [0.0, 9.96, 16.97], [2.02, 11.64, 16.99], [2.02, 8.42, 17.63], [2.02, 6.05, 18.52], [0.0, 9.87, 19.76], [0.0, 6.34, 20.02], [2.02, 8.16, 20.11], [4.04, 6.15, 31.35], [2.02, 4.12, 31.35], [0.0, 4.12, 29.5], [2.02, 6.15, 29.5], [4.04, 6.15, 27.52], [2.02, 4.12, 27.56], [0.0, 4.13, 25.62], [2.02, 6.15, 25.63], [4.04, 6.14, 23.72], [2.02, 4.15, 23.67], [0.0, 4.09, 21.74], [2.02, 6.13, 21.79], [4.04, 2.1, 31.35], [2.02, 0.08, 31.35], [0.0, 0.08, 29.5], [2.02, 2.1, 29.5], [4.04, 2.1, 27.52], [2.02, 0.08, 27.56], [0.0, 0.08, 25.63], [2.02, 2.1, 25.63], [4.04, 2.1, 23.73], [2.02, 0.06, 23.67], [0.0, 0.08, 21.8], [2.02, 2.13, 21.87], [4.04, 10.19, 31.35], [2.02, 8.17, 31.35], [0.0, 8.17, 29.5], [2.02, 10.19, 29.5], [4.04, 10.19, 27.52], [2.02, 8.17, 27.56], [0.0, 8.17, 25.63], [2.02, 10.19, 25.62], [4.04, 10.21, 23.72], [2.02, 8.16, 23.68], [0.0, 8.21, 21.86], [2.02, 10.18, 21.74]], "relaxed_positions_A": [[4.04, 0.56, 7.14], [2.02, 2.15, 7.05], [4.04, 5.04, 7.51], [4.04, 2.74, 8.56], [0.0, 0.36, 9.59], [2.02, 3.19, 10.11], [0.0, 4.87, 10.28], [2.02, 5.28, 11.91], [2.02, 0.92, 12.03], [0.0, 3.71, 12.66], [0.0, 1.36, 13.6], [2.02, 5.09, 14.54], [2.02, 1.81, 15.17], [0.0, 3.52, 15.29], [2.02, 3.92, 17.0], [0.0, 5.59, 16.99], [0.0, 2.37, 17.63], [0.0, 12.11, 18.53], [2.02, 3.79, 19.79], [2.02, 0.23, 20.05], [0.0, 2.06, 20.11], [2.02, 6.63, 7.14], [4.04, 8.22, 7.05], [2.02, 11.11, 7.51], [2.02, 8.8, 8.56], [2.02, 6.43, 9.59], [4.04, 9.26, 10.11], [2.02, 10.94, 10.28], [4.04, 11.34, 11.91], [0.0, 6.98, 12.03], [2.02, 9.78, 12.66], [2.02, 7.43, 13.6], [0.0, 11.15, 14.54], [4.04, 7.88, 15.17], [2.02, 9.58, 15.29], [0.0, 10.01, 16.97], [2.02, 11.67, 16.99], [2.02, 8.47, 17.64], [2.02, 6.06, 18.54], [0.0, 9.86, 19.81], [0.0, 6.32, 20.06], [2.02, 8.12, 20.13], [4.04, 6.12, 31.36], [2.03, 4.1, 31.36], [0.0, 4.1, 29.51], [2.02, 6.12, 29.51], [4.04, 6.12, 27.53], [2.02, 4.1, 27.57], [0.0, 4.1, 25.65], [2.02, 6.13, 25.66], [4.04, 6.12, 23.76], [2.02, 4.13, 23.69], [0.0, 4.07, 21.78], [2.02, 6.11, 21.83], [4.04, 2.08, 31.36], [2.03, 0.05, 31.36], [0.0, 0.05, 29.51], [2.02, 2.08, 29.51], [4.04, 2.08, 27.53], [2.02, 0.06, 27.57], [0.0, 0.06, 25.66], [2.02, 2.08, 25.67], [4.04, 2.07, 23.76], [2.02, 0.04, 23.7], [0.0, 0.06, 21.86], [2.02, 2.1, 21.92], [4.04, 10.17, 31.36], [2.03, 8.14, 31.36], [0.0, 8.14, 29.51], [2.02, 10.17, 29.51], [4.04, 10.17, 27.53], [2.02, 8.15, 27.57], [0.0, 8.15, 25.66], [2.02, 10.16, 25.65], [4.04, 10.19, 23.76], [2.02, 8.14, 23.71], [0.0, 8.18, 21.92], [2.02, 10.15, 21.79]], "largest_force_eV_per_A": 0.018}, "run_times": ["structure search with the learned potential PET-MAD and D3 (78 atoms): 99 s on 16 vCPUs (AMD EPYC).", "r²SCAN+rVV10 relaxation of a slab in our DFT code, 5 runs (36 to 78 atoms): 38 to 439 s each on 16 vCPUs (AMD EPYC, Intel Xeon).", "r²SCAN+rVV10 single point of a slab in our DFT code, 5 runs (36 to 78 atoms): 55 to 383 s each on 16 vCPUs (AMD EPYC, Intel Xeon)."]}